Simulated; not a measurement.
{"formula": "PtGa", "space_group": "Pnma", "property": "orbital make-up of the electronic states", "method": {"name": "r²SCAN, with Löwdin's projections of the states", "program": "our DFT code", "known_error": "In our tests on 61 crystals, our DFT code and VASP agreed within 0.05 eV on a centre and 1 point on a share nine times in ten, but another choice of orbitals often changes a share by 10 to 60% of itself, and typically moves a centre by 0.1 eV, or by 0.3 for an early metal's d and 0.7 for a metal's p."}, "notes": ["Our DFT code projects the states on free atoms' orbitals, made orthogonal by Löwdin's method, and our own script averages over energy, so counts and shares are approximate.", "A shell's centre is the mean energy of the middle 80% of its filled states, over all its element's atoms, and its marks are the means around their 10% and 90% points. Its count includes its share of the bonds, so a formally empty shell has one too.", "Energies are from the Fermi level, and states are counted down to −12 eV, or −17 for Ga 4s and Ga 4p. A shell may have gaps between its marks, so its centre is a mean and needn't be a level. Weight in a distant band can pull a mark far out, and the centre too.", "Densities of states are of both spins, and are converged to about 5%, except beside narrow peaks and in dips. Those at the Fermi level are averaged over about 0.1 eV, so beside a steep edge they take in its tail.", "The rest of the states lies in shells that aren't named, such as most elements' outer s, or in no orbital, as between the atoms. Most metals' empty p shells aren't projected on, so their neighbours' counts and shares take in part of that weight.", "These states are calculated without spin–orbit coupling, which would split Pt 5d."], "values": {"filled_shells": {"Pt 5d": {"electrons_per_atom": 9.0, "centre_eV": -3.66, "lower_mark_eV": -5.8, "upper_mark_eV": -2.1}, "Ga 4s": {"electrons_per_atom": 1.2, "centre_eV": -6.77, "lower_mark_eV": -9.4, "upper_mark_eV": -1.6}, "Ga 4p": {"electrons_per_atom": 2.0, "centre_eV": -4.09, "lower_mark_eV": -8.1, "upper_mark_eV": -0.8}}, "states_at_the_fermi_level_per_eV_per_atom": 0.25, "mean_states_per_eV_per_atom_in_ranges_from_the_fermi_level": {"−1.5 to 0 eV": 0.3, "−0.3 to 0 eV": 0.31, "0 to 0.3 eV": 0.26, "0 to 1.5 eV": 0.32}, "shares_at_the_fermi_level_percent": {"Ga 4p": 50, "Pt 5d": 28, "Ga 4s": 14, "the rest": 9}, "states_at_the_fermi_level_per_eV_per_atom_of_its_element": {"Pt 5d": 0.14, "Ga 4s": 0.068, "Ga 4p": 0.25}}, "structure": {"cell": {"a": 5.498, "b": 3.762, "c": 6.457}, "sites": [["Pt", "4c", 0.0063, 0.25, 0.2303], ["Ga", "4c", 0.2197, 0.25, 0.5842]], "relaxed_in": "r²SCAN", "starting_structure": "a calculated one from the Alexandria database"}, "ground_state": {"method": "r²SCAN", "program": "our DFT code", "energy_above_hull_meV_per_atom": 0, "magnetic_order": "none"}, "notes_on_the_results": {"notes": ["Within 1.5 eV of the Fermi level the density of states, per eV and atom and averaged over about 0.1 eV, is highest (0.51) at +1.40 eV. Within 1.5 eV of the Fermi level it is lowest (0.23) at the lower end of that range."]}, "run_times": {"this_property": ["Our DFT code, r²SCAN single point with density of states (8 atoms, 420 k-points, 2,160-point k-mesh for the density of states): 30 s on 16 vCPUs (Intel Xeon)."]}}